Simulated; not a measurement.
{"material": "amorphous SiO₂/largely crystalline HfO₂ with an oxide layer of 50% Ra and 50% Zr, at 10.9×10¹⁴ cations/cm²", "family": "thinner and thicker dipole layers between amorphous silica and largely crystalline hafnia", "design": {"dopant": "Ra", "codopant": "Zr", "share": 50, "cations": 12}, "added_cations_1e14_per_cm2": {"Ra": 5.44, "Zr": 5.44}, "method": "Learned potentials made this structure. NEP89 quenched the two films, and PET-MAD relaxed them, and then, with every mass set to 25 u, melted the middle of the stack at 5000 K, held it at 3200 K for 4.5 ps, cooled it to 1400 K in 9 ps and then to 100 K, and relaxed it. r²SCAN at 500 eV (PAW, Γ point, dipole correction) then relaxed it for up to 12 steps, towards 0.12 eV/Å. Atoms tagged 0 stayed where the potentials put them, and those tagged 2 moved as one body. The undoped stacks' and crystalline oxides' values were calculated beforehand in the DFT code, with the same PAW files. A threshold shift is the vacuum step of a blank, which is the same stack with a layer of HfO₂, less this stack's. The blank's layer has as many cations as this one. What HSE06 adds to the blank is taken from a blank with eight. No cell was tested for whether bonds still join the silica to the hafnia.", "check_against_measurements": "At this dose the method failed its check. With La, Al and Y, mean shifts from the blank were 0.37 V off, where predicting no shift gives 0.29, though the three came out in the measured order. From the stack with no layer, which wasn't the check's zero, they were 0.20 V off. The measured values were interpolated or scaled from other doses, and the other elements and quantities are unchecked at this one. No measured shift was compared for Ra. No measured shift was compared for Zr.", "limits": "There is no silicon channel, gate metal or fixed charge, and the layer was put at the interface by hand. The potentials have no explicit long-range electrostatics. PET-MAD's energies favour large dipoles more than r²SCAN's do, so it probably exaggerates differences between layers. The slab's free faces can set its gap. The melt's height is fixed by an assumed volume for each oxide, which the added thickness mostly repeats.", "note": "This is one small glass. Its step scatters from glass to glass by 0.6 to 1.2 V, depending on the layer, so only the mean of many is a prediction. A state's shares are as the DFT code divides it among the atoms, and another division would give other shares.", "zero_of_the_shifts": "The blank only adds HfO₂ to HfO₂, which should shift nothing, yet its vacuum step lies 0.41 ± 0.05 V from that of the stack with no layer, for an unknown cause. So the zero of these shifts is unsure by about that much, and those from the blank were mostly more negative than the measured ones.", "threshold_shift_of_all_cells_V": {"mean": -0.946, "standard_error": 0.072, "cells": 127, "mean_from_the_stack_with_no_layer": -0.534}, "r2SCAN": {"vacuum_step_hafnia_less_silica_eV": 0.155, "slab_gap_eV": 3.547, "highest_filled_state_shares": {"Si": 0.0, "O": 0.95, "Hf": 0.03, "Zr": 0.01, "Ra": 0.0}, "lowest_empty_state_shares": {"Si": 0.26, "O": 0.72, "Hf": 0.0, "Zr": 0.01, "Ra": 0.02}, "threshold_shift_V": -2.383, "largest_force_left_eV_per_angstrom": 0.104, "dopants": {"Ra": {"effective_coordination_number": 6.74, "oxygen_bond_angstrom": 2.856, "share_of_its_oxygens_on_Si": 0.14, "share_of_its_oxygens_on_Hf": 0.69}, "Zr": {"effective_coordination_number": 5.07, "oxygen_bond_angstrom": 2.079, "share_of_its_oxygens_on_Si": 0.17, "share_of_its_oxygens_on_Hf": 0.54}}, "Si_O_Si_bridges": 44, "oxygens_on_one_Si": 7, "O_O_bonds": 0}, "structure_from_the_learned_potentials": {"cell_angstrom": [10.5, 10.5, 32.0], "elements": "Si O O O O O O Si O Si O O Si O Si Si O O O O O O O Si O Si Si Si O Si O O Si O Si O O O Si Si O O O O O O Si Si O O O O O O Si Si O O O O O Si Si O O O O Si O Si O Si O Hf Hf O Hf Hf Hf O O Hf Hf O O Hf Hf O Hf O O O O O O O Hf O Hf Hf O O O Hf O O O O O O Hf O O Hf O O O Hf O O O Hf O O O Hf O Hf O O O O O O O Hf Hf O Hf Hf O O O O O Zr O Ra Ra Ra O O O O Zr O Zr O O Zr Ra Zr O O O O Zr O Ra O O Ra O O", "tags": "000101010101000101100110101010011100000101101001111000110010110010111110122221212221221211212122211112212211221111111222222112211121212112212111111111111111111111111111111111", "positions_angstrom": [[4.192, 7.309, 6.602], [10.113, 2.678, 7.278], [5.676, 0.878, 5.48], [4.8, 4.19, 11.929], [7.445, 2.252, 6.985], [3.986, 6.633, 12.428], [2.158, 2.069, 6.756], [5.431, 9.554, 11.528], [2.629, 6.923, 6.374], [3.158, 0.941, 10.659], [1.363, 6.406, 8.703], [2.536, 5.097, 10.805], [7.486, 5.762, 8.936], [6.693, 7.176, 8.823], [5.198, 10.013, 6.299], [8.401, 9.047, 10.648], [8.448, 8.192, 6.735], [7.84, 5.339, 10.451], [2.349, 8.446, 13.36], [10.499, 6.681, 6.335], [5.989, 3.708, 5.612], [3.208, 2.176, 11.744], [9.21, 5.684, 12.668], [3.377, 1.341, 7.552], [7.712, 1.852, 11.542], [1.363, 6.176, 7.075], [7.259, 2.155, 13.089], [5.959, 2.256, 6.362], [7.032, 8.95, 14.969], [1.162, 3.162, 7.438], [6.44, 9.789, 7.32], [9.376, 4.891, 15.071], [1.39, 4.984, 9.683], [7.074, 9.466, 11.487], [8.837, 1.728, 7.583], [5.156, 6.067, 6.242], [8.263, 9.516, 9.138], [6.666, 4.734, 7.982], [5.213, 7.354, 9.44], [9.007, 1.449, 10.73], [4.788, 8.552, 5.696], [7.062, 6.04, 14.249], [4.89, 5.901, 10.053], [4.737, 2.256, 7.462], [1.871, 0.047, 11.192], [1.644, 3.34, 8.994], [6.424, 5.077, 6.388], [8.287, 5.092, 13.887], [5.628, 1.994, 13.103], [7.925, 1.104, 14.084], [10.417, 1.842, 11.484], [8.926, 6.031, 8.253], [8.643, 1.626, 9.19], [3.774, 10.405, 6.968], [4.285, 2.922, 12.789], [3.841, 7.902, 13.411], [4.245, 7.67, 8.2], [7.83, 5.786, 5.888], [4.94, 8.418, 10.54], [1.404, 4.589, 6.752], [9.089, 7.619, 10.908], [9.205, 5.964, 11.104], [8.938, 6.659, 6.742], [8.978, 0.225, 6.97], [7.739, 3.64, 13.426], [2.813, 1.052, 9.049], [10.47, 5.17, 10.464], [0.453, 0.3, 11.903], [9.497, 10.282, 11.045], [4.027, 5.462, 11.339], [8.236, 7.991, 19.854], [8.029, 9.513, 7.528], [4.998, 1.33, 22.238], [9.449, 1.621, 26.093], [4.201, 9.455, 24.992], [0.702, 8.016, 26.517], [5.95, 1.62, 26.094], [0.2, 5.336, 19.502], [9.449, 6.871, 26.092], [5.784, 0.21, 19.937], [2.451, 8.338, 24.7], [7.699, 9.458, 24.996], [2.45, 6.867, 26.089], [2.071, 5.213, 20.374], [0.696, 5.575, 26.459], [0.7, 4.204, 24.991], [9.415, 3.58, 21.979], [7.695, 5.577, 26.466], [2.12, 3.694, 21.536], [7.766, 9.647, 22.676], [7.701, 2.77, 26.519], [7.583, 4.192, 22.82], [5.95, 3.09, 24.704], [0.345, 0.13, 15.821], [7.701, 8.019, 26.52], [4.199, 8.016, 26.518], [7.698, 4.207, 24.994], [4.195, 9.528, 22.893], [9.654, 0.232, 22.414], [5.843, 3.156, 22.294], [7.903, 6.701, 16.924], [2.45, 3.088, 24.699], [4.198, 2.766, 26.518], [10.064, 8.511, 19.499], [7.695, 0.328, 26.468], [9.438, 0.368, 24.509], [8.524, 1.859, 21.865], [5.28, 8.306, 20.744], [0.702, 2.766, 26.517], [2.445, 0.363, 24.507], [2.972, 0.642, 22.414], [6.029, 3.254, 20.37], [0.863, 1.767, 18.28], [4.49, 9.085, 18.994], [4.07, 3.99, 22.646], [9.68, 8.235, 15.294], [2.585, 10.0, 20.884], [0.7, 9.454, 24.991], [9.448, 8.342, 24.704], [5.945, 0.367, 24.508], [0.696, 0.325, 26.461], [4.2, 4.205, 24.991], [2.446, 5.613, 24.506], [0.345, 3.252, 20.43], [0.237, 10.224, 13.341], [5.95, 6.868, 26.093], [5.944, 5.616, 24.506], [5.91, 9.951, 21.788], [0.528, 9.354, 22.922], [9.882, 10.446, 20.424], [4.2, 0.325, 26.464], [5.016, 5.707, 16.73], [5.951, 8.341, 24.704], [2.893, 1.966, 16.289], [9.437, 5.617, 24.507], [1.112, 8.854, 14.877], [1.194, 0.862, 20.002], [9.449, 3.092, 24.704], [2.45, 1.618, 26.091], [1.877, 0.42, 17.131], [4.199, 5.574, 26.462], [0.975, 1.406, 22.186], [0.124, 7.045, 18.23], [0.654, 4.238, 22.853], [3.279, 7.52, 18.589], [4.769, 2.036, 19.213], [2.961, 2.031, 20.709], [8.639, 2.218, 18.291], [1.065, 3.208, 14.811], [2.603, 7.397, 21.966], [5.682, 2.394, 17.442], [3.675, 0.359, 18.353], [2.622, 9.208, 16.182], [1.096, 9.75, 18.693], [4.045, 3.756, 16.699], [3.648, 3.342, 14.182], [6.378, 7.241, 15.724], [5.516, 8.491, 17.428], [9.992, 4.648, 17.756], [9.861, 6.378, 16.459], [6.54, 6.094, 19.108], [8.717, 10.077, 15.255], [3.732, 3.622, 18.616], [2.484, 4.961, 16.522], [4.332, 7.482, 14.904], [4.868, 9.152, 12.982], [3.158, 6.904, 16.68], [1.298, 6.978, 15.669], [5.282, 0.295, 15.73], [8.063, 0.228, 16.888], [4.664, 0.337, 10.905], [8.522, 7.008, 22.333], [0.22, 7.185, 20.798], [8.991, 4.974, 20.573]]}, "structure_after_r2SCAN": {"cell_angstrom": [10.5, 10.5, 32.0], "elements": "Si O O O O O O Si O Si O O Si O Si Si O O O O O O O Si O Si Si Si O Si O O Si O Si O O O Si Si O O O O O O Si Si O O O O O O Si Si O O O O O Si Si O O O O Si O Si O Si O Hf Hf O Hf Hf Hf O O Hf Hf O O Hf Hf O Hf O O O O O O O Hf O Hf Hf O O O Hf O O O O O O Hf O O Hf O O O Hf O O O Hf O O O Hf O Hf O O O O O O O Hf Hf O Hf Hf O O O O O Zr O Ra Ra Ra O O O O Zr O Zr O O Zr Ra Zr O O O O Zr O Ra O O Ra O O", "tags": "000101010101000101100110101010011100000101101001111000110010110010111110122221212221221211212122211112212211221111111222222112211121212112212111111111111111111111111111111111", "positions_angstrom": [[4.192, 7.309, 6.602], [10.113, 2.678, 7.278], [5.676, 0.878, 5.48], [4.791, 4.174, 11.888], [7.445, 2.252, 6.985], [3.985, 6.634, 12.439], [2.158, 2.069, 6.756], [5.406, 9.55, 11.548], [2.629, 6.923, 6.374], [3.143, 0.931, 10.67], [1.363, 6.406, 8.703], [2.528, 5.114, 10.811], [7.486, 5.762, 8.936], [6.693, 7.176, 8.823], [5.198, 10.013, 6.299], [8.378, 9.05, 10.659], [8.448, 8.192, 6.735], [7.83, 5.312, 10.433], [2.311, 8.41, 13.404], [10.499, 6.681, 6.335], [5.989, 3.708, 5.612], [3.191, 2.168, 11.726], [9.115, 5.682, 12.687], [3.377, 1.341, 7.552], [7.725, 1.926, 11.554], [1.363, 6.176, 7.075], [7.218, 2.178, 13.11], [5.959, 2.256, 6.362], [6.989, 8.996, 15.142], [1.162, 3.162, 7.438], [6.44, 9.789, 7.32], [9.306, 4.978, 15.113], [1.375, 4.993, 9.71], [7.052, 9.485, 11.482], [8.837, 1.728, 7.583], [5.156, 6.067, 6.242], [8.263, 9.516, 9.138], [6.666, 4.734, 7.982], [5.213, 7.354, 9.44], [8.999, 1.46, 10.748], [4.788, 8.552, 5.696], [6.989, 6.102, 14.298], [4.868, 5.908, 10.042], [4.737, 2.256, 7.462], [1.852, 0.022, 11.155], [1.644, 3.34, 8.994], [6.424, 5.077, 6.388], [8.201, 5.133, 13.951], [5.589, 1.993, 13.086], [7.874, 1.093, 14.065], [10.428, 1.827, 11.467], [8.926, 6.031, 8.253], [8.643, 1.626, 9.19], [3.774, 10.405, 6.968], [4.251, 2.931, 12.784], [3.81, 7.889, 13.456], [4.245, 7.67, 8.2], [7.83, 5.786, 5.888], [4.958, 8.423, 10.527], [1.404, 4.589, 6.752], [9.043, 7.608, 10.899], [9.165, 5.956, 11.135], [8.938, 6.659, 6.742], [8.978, 0.225, 6.97], [7.645, 3.67, 13.504], [2.813, 1.052, 9.049], [10.455, 5.191, 10.488], [0.445, 0.276, 11.893], [9.471, 10.281, 11.038], [4.028, 5.467, 11.351], [8.142, 8.146, 19.904], [8.029, 9.513, 7.528], [4.862, 1.357, 22.32], [9.313, 1.696, 26.188], [4.065, 9.529, 25.088], [0.566, 8.09, 26.612], [5.814, 1.694, 26.189], [0.102, 5.426, 19.621], [9.313, 6.945, 26.187], [5.627, 0.242, 20.05], [2.315, 8.413, 24.795], [7.563, 9.532, 25.091], [2.314, 6.942, 26.184], [1.952, 5.246, 20.52], [0.561, 5.65, 26.554], [0.564, 4.279, 25.086], [9.276, 3.655, 22.066], [7.559, 5.652, 26.561], [1.981, 3.719, 21.663], [7.63, 9.716, 22.773], [7.565, 2.844, 26.615], [7.444, 4.246, 22.928], [5.814, 3.165, 24.799], [0.324, 0.229, 15.779], [7.565, 8.094, 26.615], [4.063, 8.091, 26.613], [7.562, 4.282, 25.089], [4.056, 9.564, 22.994], [9.529, 0.286, 22.495], [5.706, 3.174, 22.413], [7.831, 6.699, 17.018], [2.314, 3.162, 24.794], [4.062, 2.841, 26.613], [9.979, 8.582, 19.595], [7.559, 0.403, 26.563], [9.302, 0.443, 24.604], [8.414, 1.923, 21.96], [5.147, 8.316, 20.84], [0.566, 2.841, 26.612], [2.31, 0.438, 24.602], [2.816, 0.649, 22.474], [5.913, 3.3, 20.492], [0.79, 1.852, 18.311], [4.334, 9.124, 19.087], [3.942, 4.038, 22.752], [9.638, 8.318, 15.446], [2.464, 10.034, 20.922], [0.564, 9.529, 25.087], [9.313, 8.417, 24.8], [5.809, 0.442, 24.603], [0.561, 0.4, 26.556], [4.064, 4.28, 25.086], [2.311, 5.688, 24.602], [0.218, 3.291, 20.532], [0.221, 10.166, 13.303], [5.814, 6.942, 26.188], [5.808, 5.691, 24.601], [5.767, 9.961, 21.876], [0.43, 9.445, 23.019], [9.8, 10.526, 20.512], [4.064, 0.399, 26.559], [4.953, 5.756, 16.845], [5.815, 8.415, 24.8], [2.866, 2.042, 16.349], [9.302, 5.692, 24.602], [1.06, 8.883, 14.928], [1.081, 0.948, 20.038], [9.314, 3.166, 24.8], [2.314, 1.693, 26.186], [1.788, 0.507, 17.162], [4.064, 5.648, 26.558], [0.867, 1.474, 22.28], [0.022, 7.12, 18.327], [0.509, 4.276, 22.958], [3.124, 7.578, 18.677], [4.658, 2.076, 19.317], [2.84, 2.076, 20.807], [8.487, 2.364, 18.563], [1.01, 3.35, 14.957], [2.479, 7.449, 22.089], [5.586, 2.456, 17.576], [3.575, 0.409, 18.413], [2.564, 9.276, 16.212], [0.979, 9.848, 18.712], [3.981, 3.807, 16.844], [3.572, 3.375, 14.133], [6.329, 7.27, 15.842], [5.346, 8.493, 17.516], [9.964, 4.719, 17.848], [9.796, 6.419, 16.57], [6.394, 6.158, 19.254], [8.671, 10.165, 15.377], [3.616, 3.667, 18.737], [2.442, 5.031, 16.611], [4.297, 7.493, 14.945], [4.832, 9.135, 12.987], [3.114, 6.971, 16.765], [1.246, 7.026, 15.752], [5.189, 0.341, 15.816], [8.054, 0.424, 16.958], [4.647, 0.319, 10.89], [8.327, 7.075, 22.416], [0.075, 7.226, 20.894], [8.851, 5.021, 20.633]]}, "run_times": ["melt and quench of 2 cells with the learned potential PET-MAD, 64 runs (174 atoms): 2,303 to 6,166 s each on 4 vCPUs (AMD EPYC, Intel Xeon).", "r²SCAN relaxation, 127 runs (174 atoms): 258 to 2,136 s each on 16 vCPUs (AMD EPYC, Intel Xeon).", "HSE06 single point, 4 runs (174 atoms): 678 to 1,135 s each on 16 vCPUs (AMD EPYC)."]}